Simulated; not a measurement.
{"formula": "NiPdF6", "space_group": "R-3", "property": "band gap and magnetic moments under pressure", "method": {"name": "r²SCAN+U (U = 2.4 eV on Ni), from cells of slightly less and more volume with the shape and atoms relaxed, at 0 K", "program": "dft", "known_error": "In our tests of r²SCAN on nine mostly stiff crystals without moments, the gap's dE/d ln V was on average 1.0 eV from the measured one and its dE/dP 7 meV per GPa, though a soft crystal's error per GPa can be many times that, and those tests say nothing of a magnet's slopes."}, "notes": ["The remaining notes are on the crystal's structure and ground state.", "In our tests on five chlorides and bromides, the gap in r²SCAN with a U was up to 1.5 eV too narrow. We have tested no fluoride, whose gap may be several eV too narrow.", "r²SCAN+U can choose the wrong magnetic order, or give one to a crystal that really has none."], "caution": "Some of these results are doubtful; see the notes after them.", "values": {"gap_slope_with_pressure_meV_per_GPa": 13.8, "gap_slope_with_log_volume_eV": -0.65, "least_direct_gap_slope_with_log_volume_eV": -0.88, "log_moment_slope_with_log_volume": -0.02, "hydrostatic_bulk_modulus_GPa": 47.5}, "structure": {"cell": {"a": 4.897, "c": 13.542}, "sites": [["Ni", "3a", 0, 0, 0], ["Pd", "3b", 0, 0, 0.5], ["F", "18f", -0.0077, 0.3449, 0.751]], "relaxed_in": "r²SCAN+U (U = 2.4 eV on Ni)", "starting_structure": "a calculated one from the Materials Cloud three-dimensional crystals database, as copied in the data set Massive Atomic Diversity"}, "ground_state": {"method": "r²SCAN+U", "program": "dft", "energy_above_hull_meV_per_atom": 0, "band_gap_eV": 2.14, "magnetic_order": "ferromagnetic"}, "notes_on_the_results": {"notes": ["With 2% less and more volume (steps of 0.02 in ln V), and the shape and atoms relaxed, in the same magnetic order, the pressure changes by +1.02 and −0.88 GPa, which is a bulk modulus of 47.5 GPa. Each 1% of volume changes a by 0.48% and c by 0.04%.", "The r²SCAN+U gap changes by +12 meV when squeezed and by −14 meV when stretched, so dE/d ln V is −0.65 eV and dE/dP is 13.8 meV per GPa.", "The least direct gap changes by +16 meV when squeezed and by −19 meV when stretched, so its dE/d ln V is −0.88 eV and its dE/dP is 18.4 meV per GPa.", "The integral of the spin density's size, which is 0.26 μB per atom, changes by +0.03% when squeezed and by −0.04% when stretched, so d ln m/d ln V is −0.02. The net moment doesn't change.", "A slope of under 1 eV in the volume is within the method's error, so even its sign is unsure."]}, "run_times": {"this_property": ["r²SCAN+U relaxation in a fixed cell, 7 runs (8 atoms, 432 k-points, spin-polarised): from 12 s (1 step) to 77 s (3 steps) on 16 vCPUs, summing to 3.8 min.", "r²SCAN+U single point with band energies (8 atoms, 432 k-points, bands at 42 k-points, spin-polarised): 37 s on 4 vCPUs (AMD EPYC).", "r²SCAN+U single point with band energies, 2 runs (8 atoms, 432 k-points, bands at 42 k-points, spin-polarised): 9 to 10 s each on 16 vCPUs (AMD EPYC).", "Together these used 68 vCPU-minutes."]}}